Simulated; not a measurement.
{"material": "amorphous Si₄O₅N₂", "nominal_atomic_percent": {"N": 18.18, "O": 45.45, "Si": 36.36}, "how_its_cells_were_made": "The learned potential PET-MAD-S 1.6 cooled 6 melts of about 99 atoms (starting temperature 4000 to 4500 K) at 88 to 99 K/ps, with its pressure corrected to DFT's, to 45% of their starting temperature, and then to 300 K in a few ps. VASP, in r²SCAN+rVV10 without spin, then relaxed each glass's atoms and volume at 0 K. Springs kept the hot anions from pairing. So fast a quench leaves more disorder than a real glass has, and the composition may really crystallise or unmix.", "cell": "Number 1 of 6. One cell's values scatter about the glass's.", "atoms_in_the_cell": {"N": 18, "O": 45, "Si": 36}, "structure": {"method": "A learned potential's quench, last relaxed in r²SCAN+rVV10 by our DFT code.", "cubic_cell_side_angstrom": 11.464, "positions_angstrom": {"N": [[6.44, 4.37, 8.39], [5.86, 10.7, 8.47], [7.87, 2.3, 5.21], [10.98, 3.19, 1.05], [5.94, 4.03, 1.26], [8.01, 6.6, 9.62], [3.49, 5.1, 0.33], [10.83, 7.15, 9.75], [8.1, 7.74, 0.95], [6.49, 8.92, 10.91], [4.57, 6.06, 2.3], [8.01, 2.05, 8.01], [5.97, 1.63, 1.46], [2.14, 7.26, 4.85], [3.53, 3.42, 2.6], [5.95, 1.2, 6.28], [0.65, 0.85, 10.99], [1.74, 2.45, 7.86]], "O": [[1.44, 8.38, 9.77], [9.61, 6.84, 3.39], [5.5, 2.49, 3.86], [8.46, 2.96, 0.95], [3.57, 0.4, 7.38], [2.83, 1.03, 1.03], [2.28, 8.13, 2.03], [4.47, 10.86, 2.17], [1.7, 10.54, 2.4], [1.18, 11.31, 8.52], [6.09, 4.35, 5.48], [3.07, 0.85, 9.83], [4.04, 3.52, 6.91], [9.24, 5.37, 1.34], [1.72, 3.39, 10.86], [1.13, 2.44, 2.84], [1.82, 4.95, 6.55], [7.02, 10.52, 1.59], [5.37, 1.92, 8.71], [2.28, 2.97, 5.13], [10.23, 2.56, 6.49], [8.99, 0.28, 6.69], [1.11, 7.18, 7.46], [1.89, 5.66, 2.58], [5.58, 6.9, 4.75], [9.25, 5.23, 8.11], [7.02, 2.69, 10.46], [10.79, 10.08, 9.94], [5.33, 11.21, 11.18], [7.23, 6.39, 6.8], [3.89, 4.46, 9.33], [10.14, 2.44, 3.77], [5.94, 8.33, 2.42], [2.39, 10.15, 11.46], [9.85, 4.58, 10.49], [11.21, 6.27, 5.46], [0.21, 8.85, 0.6], [11.16, 4.73, 3.29], [10.38, 1.12, 8.95], [4.73, 5.95, 7.12], [1.67, 5.7, 9.69], [9.24, 4.62, 4.97], [7.2, 6.1, 2.88], [3.06, 0.97, 3.68], [5.97, 6.34, 11.21]], "Si": [[5.13, 5.44, 0.74], [4.74, 4.54, 7.96], [5.17, 2.9, 2.35], [7.62, 1.19, 6.51], [2.53, 2.5, 3.66], [5.71, 11.45, 1.29], [1.61, 9.39, 1.24], [2.69, 4.65, 10.37], [9.61, 5.95, 9.57], [8.57, 6.57, 2.16], [2.39, 3.42, 6.7], [9.58, 4.04, 0.52], [2.14, 7.11, 3.27], [6.88, 8.95, 1.23], [2.34, 0.3, 11.12], [7.63, 5.62, 8.17], [9.59, 1.56, 7.62], [11.44, 0.07, 9.55], [3.22, 4.99, 2.02], [5.9, 5.9, 5.98], [6.76, 2.73, 8.89], [0.63, 2.46, 0.03], [6.22, 2.71, 5.26], [5.14, 0.6, 7.73], [2.37, 1.01, 8.29], [11.43, 8.66, 10.44], [3.0, 0.06, 2.37], [10.29, 5.66, 4.31], [11.18, 3.19, 2.8], [5.79, 6.86, 3.15], [7.22, 7.34, 10.89], [9.39, 3.0, 5.13], [6.89, 2.79, 0.57], [0.99, 6.99, 9.03], [5.89, 10.24, 10.01], [1.28, 6.39, 6.03]]}}, "density": {"method": "The volume that VASP's r²SCAN+rVV10 gave after the learned potential's quench.", "known_error": "It was 4% from the measured density (root mean square) in 45 oxide glasses and dense films.", "caution": "Some of these results are doubtful; see the notes after them.", "g_per_cm3": 2.19, "notes_on_the_results": {"caution": ["In this cell, 10% of the volume lies over 2.2 Å from any atom, where another cell of this glass has 2%. Such holes can put the density, the conductivity and the dielectric constants far under a dense film's."]}}, "thermal_conductivity": {"method": "Calculated by the harmonic theory of Allen and Feldman, in r²SCAN+rVV10 without spin, by our plane-wave PAW DFT code. That relaxed the cell's atoms again at its volume, to 0.003 eV/Å, and found its force constants by perturbation theory, at 500 eV and Γ. They were interpolated to 4×4×4 wavevectors, with the long-ranged forces of the Born charges. A mode's diffusivity sums its couplings to the others by the heat flux, and we gave that sum's delta function a Gaussian's standard deviation of 1.6 meV, which is four spacings of the lower half of the modes. The modes have Bose–Einstein statistics, and the structure is frozen at every temperature. Anharmonicity, the long free paths of sound waves, any electrons' heat and a film's interfaces are left out.", "known_error": "It usually reads low, and it failed its check on films. For about 55 bulk oxide glasses at room temperature, it gave a median 0.8 of the measured value, and 0.65 to 1.1 for eight in ten. About a quarter of those were measured as diffusivities, which we multiplied by our own heat capacities. For 19 oxide and nitride films the median was 0.8 too, but that range was 0.5 to 1.6, and it predicted the changes between one laboratory's films no better than assuming none. In–Zn and In–Ga–Zn oxides read 0.45 to 0.75, and no oxide of Hf or Zr could be checked. Other temperatures are nearly unchecked, and the cold values can be much lower still, as Si₃N₄'s was at 100 K.", "at_300_k_w_per_m_k": 0.865, "along_x_y_and_z_at_300_k_w_per_m_k": [0.794, 0.791, 1.01], "by_temperature_w_per_m_k": {"100 K": 0.404, "150 K": 0.579, "200 K": 0.703, "250 K": 0.795, "300 K": 0.865, "400 K": 0.963, "500 K": 1.03, "600 K": 1.07}}, "dielectric_response": {"method": "Perturbation theory in r²SCAN+rVV10 by our DFT code, on a shifted 2×2×2 mesh, with the ions' part from the harmonic modes at Γ. One soft mode can dominate that part in a cell.", "known_error": "These weren't themselves checked against measurements. In 356 oxide cells both constants were a median 2% above those of a method in VASP, whose static constant erred by about 25% against measured oxides. That one was 1.6 to 1.8 times too high for five of nine films with much La or Zr, and only 0.4 to 0.6 of the four highest measured constants, those of Nb₂O₅, SrTa₂O₆, LaLuO₃ and a bismuth borate.", "electronic_dielectric_constant": 2.41, "static_dielectric_constant": 4.3, "mean_born_charges_e": {"N": -1.95, "O": -1.67, "Si": 3.06}}, "run_times": ["r²SCAN+rVV10 relaxation, perturbation theory with a field and Allen–Feldman sums in our DFT code (99 atoms): 495 s on 16 vCPUs (AMD EPYC)."]}